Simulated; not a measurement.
{"formula": "InN", "space_group": "P6_3mc", "property": "an insulator's onset of absorption, refractive index and limiting solar efficiency", "method": {"name": "an absorption spectrum, starting from the crystal as relaxed in r²SCAN", "program": "dft", "settings": {"gap": "own", "wavelength": 589, "thickness": 500}, "run_in": "r²SCAN", "in_general": "Direct transitions are summed as independent particles, usually on r²SCAN's bands, and all are moved by one shift, to the chosen method's least direct gap. Excitons, local fields, phonons and spin–orbit coupling are left out. Abbe numbers are typically a quarter too high, and absorption near the edge is often only half the measured. The DFT code gives the shifted dielectric function and the gap's transitions, from few k-points, since it interpolates by k·p theory. Our own scripts work out the absorption, indices, Kane energy and a film's limiting efficiency under NREL's ASTM G173 spectrum."}, "structure": {"cell": {"a": 3.548, "c": 5.722}, "sites": [["In", "2b", "1/3", "2/3", 0], ["N", "2b", "1/3", "2/3", 0.3794]], "relaxed_in": "r²SCAN", "starting_structure": "a measured one from the Crystallography Open Database"}, "values": {"photon_energy_at_which_absorption_reaches_1_per_μm_in_eV": null, "height_of_the_onset_of_absorption_above_the_band_gap_in_eV": null, "Kane_energy_of_the_transition_across_the_least_direct_gap_in_eV": null, "spread_of_the_onset_of_absorption_between_polarisations_in_eV": null, "absorption_coefficient_at_589_nm_in_per_μm": null, "limiting_solar_efficiency_of_a_film_500_nm_thick_in_%": null, "refractive_index_at_589_nm": null, "refractive_index_at_589_nm_if_that_lies_below_the_direct_gap": null, "long-wave_refractive_index_by_independent_particles": null, "electronic_permittivity_by_independent_particles": null, "birefringence_at_589_nm": null, "birefringence_at_589_nm_if_that_lies_below_the_direct_gap": null, "long-wave_birefringence_by_independent_particles": null, "Abbe_number": null}, "notes_on_the_results": {"notes": ["Optical spectrum by independent particles, in the DFT code with r²SCAN, without excitons, local fields, phonons or spin–orbit coupling. The least direct gap is the same as in r²SCAN, 0.07 eV. That is also its band gap.", "The transition across r²SCAN's least direct gap, at Γ, is allowed: its Kane energy 2|p|²/m is 4.02 eV, as a mean over polarisations (6.0 across c and 0.00 along c). That is summed over the 2 transitions within about 0.03 eV of the lowest. Another strong one lies only 0.06 eV higher, and isn't counted.", "Averaged over polarisations, absorption reaches 1 per μm (10⁴ cm⁻¹) at 0.22 eV, which is 0.16 eV above the band gap of 0.07 eV, and 10 per μm at 2.04 eV. At 589 nm (2.10 eV) it is 10 per μm.", "The polarisations' onsets lie close together: their spread, from where one reaches 1 per μm to where all do, is 0.02 eV.", "Up to 7 eV, the mean ε₂ has peaks of 2.9 at 0.4 eV and 6.6 at 4.9 eV.", "With the ions held, the mean permittivity is 11.81 in the static limit, for a long-wave index of 3.44 and a birefringence of 0.115. At 589 nm the mean refractive index is 2.53 (2.52 across c and 2.55 along c), with a birefringence of 0.028. That photon's energy lies above the direct gap, so the index there is the real part of a complex one, and can change fast with the wavelength. The mean index doesn't rise from 656 nm to 486, where it is 2.55 and 2.52, so it has no Abbe number.", "Sunlight (AM1.5G) offers 69.0 mA/cm² above the band gap of 0.07 eV, of which a film 500 nm thick on a mirror, with no reflection at its front, absorbs 68.0. With only the radiative loss of a perfect absorber with that gap, the film's efficiency would be 0.1%.", "The unshifted direct gap is under 0.15 eV. The dipoles grow as one over that gap, and a shift doesn't shrink them, so the absorption near the edge can be far too high. These values therefore don't count as results."]}, "run_times": {"this_calculation": ["r²SCAN single point with independent-particle optics, 2 runs (4 atoms, 1,152 k-points): 6 s (1 k-point for the optics, 6 empty bands) and 4.7 min (14 empty bands) on 4 vCPUs (Intel Xeon)."]}}